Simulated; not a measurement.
{"material": "amorphous Al₅₉Ge₄₁ oxide", "family": "silicate glasses and oxynitrides", "design": {"base": "Al", "second": "Ge", "second_percent": 41, "third": null, "third_percent": 0, "fourth": null, "fourth_percent": 0, "nitrogen": 0}, "nominal_atomic_percent": {"Al": 21.81, "Ge": 15.16, "O": 63.03}, "method": "One cell of this glass, which learned potentials quenched from the melt and DFT then relaxed. One cell's values scatter about the glass's. Springs kept the hot anions from pairing. So fast a quench leaves more disorder than a real glass has, and the composition may really crystallise or unmix. VASP then calculated the cells in r²SCAN+rVV10 at one k-point, without spin. A cell counts as relaxed if no force is over 0.15 eV/Å. A learned potential proposes how the ions follow a strain or a field, and directions in which it slides are pinned. That can leave one cell's modulus a fifth too high. The moduli are Voigt's averages, an upper bound. Neighbours are counted within 1.32 times the cation's usual distance to its three nearest anions, and their means are over the cations. The mean bond length averages each kind of bond's median. The formation energy is from the elements' crystals and molecules, whose runs had their own cutoff and k-meshes, with no correction. The electrons' responses are plain r²SCAN's. The spectrum is of independent electrons on a finer mesh, with the empty bands raised by HSE06's shift. Tauc's line is fitted where α is 30,000 to 200,000 per cm, and no gap is given where it ends well below the cells' lowest transitions. The index is at 633 nm, from ε∞ in a finite field, with that spectrum's dispersion.", "check_against_measurements": {"summary": "Against measurements on dense films and bulk glasses of oxides and oxynitrides, this method's mean error, and its root-mean-square error in a change, were: density 1% low and 5% (45 cases); Young's modulus 18% low and 21% (29 cases); index 1% high and 3% (34 cases); dielectric constant κ 3% low and 37% (76 cases); Tauc gap 13% low and 23% (31 cases, and 1 with no value). Over amorphous materials of all sorts, they were 1% high and 2% for 50 bond lengths, and 1% high and 13% for 53 coordination numbers. No formation energy or thermal conductivity was compared.", "properties": {"density": {"bar": "met", "least_change_taken_as_resolved": "12%"}, "Young's modulus": {"bar": "missed, with an error in a change of 21% (23% among films), against a bar of 11% and 64% for predicting no change", "least_change_taken_as_resolved": "26%"}, "refractive index": {"bar": "missed, with an error in a change of 4.1% among films, against a bar of 3.5% and 19% for predicting no change", "least_change_taken_as_resolved": "7%"}, "dielectric constant κ": {"bar": "missed, with an error in a change of 37% (45% among films), against a bar of 15% and 90% for predicting no change", "least_change_taken_as_resolved": "57%"}, "Tauc gap": {"bar": "missed, with an error in a change of 23%, against a bar of 9% and 39% for predicting no change", "least_change_taken_as_resolved": "26%"}, "mean bond length": {"bar": "missed, with an error in a change of 2.7% among films, against a bar of 2% and 22% for predicting no change", "least_change_taken_as_resolved": "4%"}, "mean coordination number": {"bar": "missed, with an error in a change of 13% (15% among films), against a bar of 10% and 69% for predicting no change", "least_change_taken_as_resolved": "17%"}}}, "atoms_in_the_cell": {"Al": 22, "Ge": 15, "O": 63}, "density_g_per_cm3": 3.912, "youngs_modulus_gpa": 119.033, "mean_coordination": 4.568, "mean_bond_length_angstrom": 1.805, "formation_energy_ev_per_atom": -2.547, "bulk_modulus_gpa": 72.346, "shear_modulus_gpa": 48.554, "failures": [], "structure_from_the_learned_potential": {"cubic_cell_side_angstrom": 10.445, "positions_angstrom": {"Al": [[2.274, 9.666, 8.439], [9.791, 6.766, 3.282], [0.772, 2.233, 3.404], [0.113, 3.205, 6.411], [0.665, 9.641, 3.091], [8.022, 4.1, 10.108], [7.469, 9.928, 10.336], [7.413, 3.773, 6.065], [0.144, 9.183, 0.124], [8.496, 1.882, 4.41], [6.985, 9.159, 7.531], [3.645, 0.577, 3.482], [6.057, 2.164, 1.016], [3.838, 7.251, 10.025], [4.793, 3.043, 8.17], [4.394, 0.64, 6.806], [9.086, 1.105, 1.48], [2.719, 4.297, 0.032], [5.416, 5.616, 6.137], [3.834, 7.94, 4.167], [4.282, 7.884, 7.123], [3.322, 2.654, 5.331]], "Ge": [[6.661, 6.699, 9.009], [5.269, 8.788, 1.817], [7.745, 4.037, 2.584], [0.246, 4.624, 1.309], [2.498, 4.947, 7.34], [4.604, 3.921, 2.922], [3.571, 1.145, 0.068], [8.917, 6.095, 5.868], [0.666, 1.822, 9.511], [2.117, 7.215, 1.677], [6.729, 6.604, 3.696], [7.465, 1.596, 7.904], [1.733, 9.393, 5.725], [8.735, 9.272, 4.707], [0.197, 7.284, 8.041]], "O": [[3.51, 0.529, 1.664], [8.996, 4.611, 1.042], [7.952, 7.603, 4.699], [10.217, 2.311, 4.901], [0.468, 6.32, 1.949], [8.092, 9.581, 6.297], [8.768, 2.503, 2.625], [2.246, 2.313, 10.243], [7.181, 5.529, 5.536], [7.768, 2.941, 8.881], [0.314, 2.299, 7.9], [6.51, 7.636, 2.268], [2.278, 9.725, 3.945], [9.701, 8.513, 3.167], [4.886, 2.332, 10.099], [3.775, 8.146, 1.089], [7.411, 3.322, 4.324], [4.696, 9.342, 3.392], [9.828, 2.057, 0.155], [1.809, 3.854, 6.125], [2.431, 1.972, 3.92], [3.614, 0.132, 9.14], [0.972, 10.409, 9.516], [7.872, 5.542, 9.171], [1.04, 8.687, 7.353], [5.826, 9.641, 0.467], [7.263, 8.336, 9.141], [9.082, 7.118, 7.274], [8.326, 5.72, 3.121], [8.233, 0.245, 3.819], [5.863, 4.096, 7.058], [10.323, 6.306, 4.875], [4.224, 4.049, 4.637], [9.088, 9.825, 0.667], [2.764, 6.949, 3.242], [0.078, 7.711, 9.685], [3.768, 5.994, 6.753], [3.563, 4.232, 1.575], [1.239, 8.8, 1.503], [5.941, 7.017, 7.348], [7.382, 1.074, 0.819], [1.067, 5.798, 7.806], [0.963, 4.355, 10.234], [2.569, 0.037, 6.843], [7.975, 2.04, 6.294], [4.375, 1.066, 5.061], [0.218, 0.786, 2.483], [3.614, 2.354, 7.063], [6.849, 3.72, 0.976], [5.258, 2.308, 2.584], [5.216, 6.876, 4.715], [0.129, 9.723, 5.024], [0.83, 3.765, 2.645], [2.542, 6.247, 0.226], [3.287, 8.087, 8.592], [3.131, 8.21, 5.75], [6.049, 5.028, 2.93], [5.729, 1.527, 7.73], [5.245, 9.444, 7.061], [3.427, 4.305, 8.775], [9.149, 4.367, 6.454], [5.278, 6.347, 9.954], [7.734, 0.063, 8.629]]}}, "structure_relaxed_by_dft": {"cubic_cell_side_angstrom": 10.453, "positions_angstrom": {"Al": [[2.278, 9.672, 8.45], [9.809, 6.766, 3.271], [0.766, 2.235, 3.411], [0.108, 3.211, 6.412], [0.656, 9.646, 3.101], [8.035, 4.114, 10.113], [7.476, 9.938, 10.351], [7.423, 3.785, 6.073], [0.148, 9.193, 0.129], [8.493, 1.887, 4.414], [6.983, 9.176, 7.548], [3.627, 0.558, 3.495], [6.073, 2.176, 1.007], [3.841, 7.245, 10.029], [4.804, 3.046, 8.175], [4.399, 0.643, 6.81], [9.093, 1.112, 1.48], [2.73, 4.298, 0.023], [5.43, 5.631, 6.152], [3.835, 7.926, 4.178], [4.285, 7.892, 7.128], [3.318, 2.647, 5.328]], "Ge": [[6.677, 6.71, 9.017], [5.26, 8.799, 1.818], [7.747, 4.043, 2.59], [0.253, 4.621, 1.3], [2.505, 4.942, 7.339], [4.605, 3.925, 2.921], [3.584, 1.137, 0.073], [8.919, 6.116, 5.863], [0.669, 1.831, 9.516], [2.118, 7.222, 1.675], [6.735, 6.606, 3.701], [7.477, 1.6, 7.911], [1.731, 9.4, 5.738], [8.738, 9.283, 4.725], [0.203, 7.284, 8.05]], "O": [[3.528, 0.523, 1.674], [9.01, 4.62, 1.035], [7.952, 7.61, 4.715], [10.22, 2.31, 4.904], [0.475, 6.322, 1.941], [8.09, 9.599, 6.316], [8.765, 2.501, 2.631], [2.259, 2.311, 10.248], [7.184, 5.535, 5.541], [7.766, 2.951, 8.891], [0.307, 2.301, 7.9], [6.507, 7.648, 2.275], [2.265, 9.733, 3.956], [9.711, 8.514, 3.178], [4.9, 2.326, 10.102], [3.769, 8.152, 1.079], [7.415, 3.332, 4.334], [4.678, 9.338, 3.399], [9.844, 2.064, 0.164], [1.805, 3.849, 6.12], [2.424, 1.963, 3.921], [3.621, 0.125, 9.15], [0.974, 10.417, 9.523], [7.893, 5.552, 9.167], [1.049, 8.689, 7.36], [5.829, 9.653, 0.468], [7.271, 8.352, 9.158], [9.091, 7.134, 7.281], [8.335, 5.728, 3.122], [8.222, 0.248, 3.833], [5.871, 4.105, 7.065], [10.336, 6.316, 4.872], [4.217, 4.044, 4.637], [9.097, 9.836, 0.67], [2.76, 6.952, 3.246], [0.103, 7.72, 9.699], [3.779, 5.999, 6.763], [3.559, 4.231, 1.571], [1.235, 8.815, 1.51], [5.951, 7.035, 7.358], [7.392, 1.079, 0.815], [1.075, 5.796, 7.812], [0.973, 4.343, 10.229], [2.579, 0.038, 6.858], [7.991, 2.054, 6.301], [4.364, 1.055, 5.063], [0.212, 0.788, 2.492], [3.622, 2.364, 7.062], [6.863, 3.733, 0.967], [5.28, 2.32, 2.576], [5.217, 6.874, 4.725], [0.118, 9.734, 5.037], [0.81, 3.769, 2.655], [2.55, 6.237, 0.223], [3.291, 8.092, 8.602], [3.138, 8.218, 5.758], [6.051, 5.034, 2.926], [5.737, 1.53, 7.723], [5.244, 9.454, 7.072], [3.441, 4.301, 8.78], [9.161, 4.38, 6.45], [5.288, 6.349, 9.958], [7.735, 0.069, 8.648]]}}, "run_times": ["melt and quench on the learned potential PET-MAD-S 1.6 (with VASP's single points, to correct its pressure), 6 runs (100 to 103 atoms): 3,358 to 7,110 s each on 4 vCPUs (AMD EPYC, Intel Xeon).", "r²SCAN+rVV10 relaxation in VASP, 6 runs (100 to 103 atoms): 318 to 709 s each on 16 vCPUs (AMD EPYC, Intel Xeon).", "r²SCAN response to a field in VASP, 4 runs (100 to 103 atoms): 975 to 1,806 s each on 16 vCPUs (AMD EPYC, Intel Xeon).", "r²SCAN+rVV10 force constants in VASP, 4 runs (100 to 103 atoms): 862 to 982 s each on 16 vCPUs (AMD EPYC, Intel Xeon).", "r²SCAN+rVV10 elastic constants in VASP, with no result: 2,014 s on 16 vCPUs (Intel Xeon).", "HSE06 levels in VASP, 4 runs (100 to 103 atoms): 139 to 210 s each on 16 vCPUs (AMD EPYC, Intel Xeon).", "r²SCAN optical spectrum in VASP, 4 runs (100 to 103 atoms): 459 to 1,032 s each on 16 vCPUs (AMD EPYC, Intel Xeon).", "r²SCAN+rVV10 elastic constants in VASP, 5 runs (100 to 103 atoms): 1,104 to 2,009 s each on 16 vCPUs (AMD EPYC, Intel Xeon)."]}